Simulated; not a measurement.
{"formula": "Zn2SnGeAs4", "space_group": "I-4", "property": "surface energy and band edges", "of": {"face": "(1 0 1)", "terminations": ["half a plane of Zn, with As at 0.62 Å beneath it as cut", "half a plane of Zn, with As at 0.74 Å beneath it as cut"]}, "method": {"name": "r²SCAN on a slab, with HSE06 for the band edges that are marked so", "program": "dft", "known_error": "In our tests on ten faces, ionisation energies were on average 0.4 eV off in HSE06 and 0.8 in r²SCAN, and up to 1.1 and 1.7 too low (MgO), and seven faces' affinities 0.3 and 0.4 eV off on average, and up to 0.9 and 1.2; the surface energy is untested."}, "notes": ["The band edges given are the crystal's own.", "The surface stress is rough: in our test on one face of a metal, it went from 0.8 to 1.9 N/m with the mesh and the thickness.", "The cut leaves half of one plane on each side, and a face that ends in a whole plane can have very different values.", "The cut breaks 8.1 Zn–As (2.45 to 2.47 Å) and 2.7 Sn–As (2.61 Å) bonds per nm², for the two new faces together.", "The slab's two sides differ, so its energy and stress are their means, and any pair of numbers is in the order of the terminations.", "The slab is bare and stoichiometric. A learned potential (PET-OMat) chose its cut and starting positions, from which r²SCAN relaxed it, with its middle held. A reconstruction may have been missed.", "The values leave out spin–orbit coupling."], "caution": "Some of these results are doubtful; see the notes after them.", "values": {"mean_surface_energy_J_per_m2": 0.81, "ionisation_energy_eV": [4.97, 4.67], "electron_affinity_eV": [4.5, 4.2], "ionisation_energy_hse06_eV": [5.19, 4.75], "electron_affinity_hse06_eV": [4.32, 3.87], "work_function_eV": [4.79, 4.49], "mean_tensile_surface_stress_averaged_over_directions_N_per_m": 0.8, "outer_atoms_move_out_from_slab_middle_A": [{"Zn": -1.07}, {"Zn": -0.92}]}, "structure": {"cell": {"a": 5.768, "c": 11.494}, "sites": [["Zn", "2a", 0, 0, 0], ["Zn", "2c", 0, 0.5, 0.25], ["Sn", "2b", 0, 0, 0.5], ["Ge", "2d", 0, 0.5, 0.75], ["As", "8g", 0.236, 0.2392, 0.8698]], "relaxed_in": "r²SCAN", "starting_structure": "a calculated one from the Open Quantum Materials Database", "slab": {"atoms": 64, "thickness_A": 20.6, "surface_cell": {"a": 7.05, "b": 10.78, "gamma": 102.5}}}, "ground_state": {"method": "r²SCAN", "program": "dft", "energy_above_hull_meV_per_atom": 6, "magnetic_order": "none"}, "notes_on_the_results": {"notes": ["Relaxing forms new As–As bonds of 2.55 Å.", "It moves Zn atoms by up to 1.2 Å, so the values are of a face that has rearranged, and may no longer end as it was cut.", "The slab has no gap, because its faces have states of their own or charge passes between them. Moments or a larger reconstruction could open a gap and lower the energy.", "HSE06 was run on a mesh that is coarse for a slab with no gap, so its band edges are less sure.", "Another cut of this face gives 0.84 J/m², as the mean of its two sides.", "The remaining notes are on the crystal's structure and ground state.", "In r²SCAN, a gap as narrow as this crystal's is often half the real one, or less."]}, "run_times": {"this_property": ["The learned potential PET-OMat, first guess at the structure, which DFT may not use (8 atoms): 10 s on 4 vCPUs (AMD EPYC).", "The learned potential PET-OMat, screening and relaxations of candidate slabs, 3 runs (at most 128 atoms): from 65 s (1 face) to 4.3 min (14 faces) on 16 vCPUs (AMD EPYC), summing to 6.8 min.", "r²SCAN single point, 29 runs: from 12 s (16 atoms, 96 k-points) to 5.5 min (64 atoms, 48 k-points, cell with vacuum) on 16 vCPUs (AMD EPYC), summing to 46 min.", "r²SCAN single point, 3 runs: from 18 s (8 atoms, 144 k-points) to 46 s (24 atoms, 9 k-points, cell with vacuum) on 4 vCPUs (AMD EPYC), summing to 83 s.", "r²SCAN relaxation in a fixed cell, 10 runs (cell with vacuum): from 44 s (24 atoms, 16 k-points, 7 steps) to 6.2 min (64 atoms, 24 k-points, 7 steps) on 16 vCPUs (AMD EPYC), summing to 24 min.", "r²SCAN single point with band energies, 2 runs (cell with vacuum): 80 s (40 atoms, 16 k-points, bands at 20 k-points) and 4.0 min (64 atoms, 15 k-points, bands at 22 k-points) on 16 vCPUs (AMD EPYC).", "r²SCAN single point with band energies, 2 runs (8 atoms, bands at 1 k-point): 8 s (5×5×5 k-mesh) and 9 s (75 k-points) on 4 vCPUs (AMD EPYC).", "HSE06 single point with band energies (8 atoms, 75 k-points, bands at 3 k-points): 36 s on 16 vCPUs (AMD EPYC).", "HSE06 single point, 4 runs (cell with vacuum): from 11 min (24 atoms, 9 k-points) to 79 min (48 atoms, 6 k-points) on 16 vCPUs (AMD EPYC), summing to 3.0 h.", "Together these used 70 vCPU-hours.", "These runs were for 5 cuts of its faces together."]}}